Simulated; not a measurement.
{"formula": "Ge", "space_group": "P4_32_12", "property": "orbital make-up of the electronic states", "method": {"name": "r²SCAN, with Löwdin's projections of the states", "program": "our DFT code", "known_error": "In our tests on 61 crystals, our DFT code and VASP agreed within 0.05 eV on a centre and 1 point on a share nine times in ten, but another choice of orbitals often changes a share by 10 to 60% of itself, and typically moves a centre by 0.1 eV, or by 0.3 for an early metal's d and 0.7 for a metal's p."}, "notes": ["Our DFT code projects the states on free atoms' orbitals, made orthogonal by Löwdin's method, and our own script averages over energy, so counts and shares are approximate.", "A shell's centre is the mean energy of the middle 80% of its filled states, over all its element's atoms, and its marks are the means around their 10% and 90% points. Its count includes its share of the bonds, so a formally empty shell has one too.", "Energies are from the valence-band top, and states are counted down to −17 eV. A shell may have gaps between its marks, so its centre is a mean and needn't be a level. Weight in a distant band can pull a mark far out, and the centre too.", "The shares of the highest filled and the lowest empty state are means over any states that are degenerate with them. Those within 0.3 eV can differ, since a flatter band nearby can outweigh that state.", "The rest of the states lies in shells that aren't named, such as most elements' outer s, or in no orbital, as between the atoms.", "The remaining notes are on the crystal's structure and ground state.", "The measured crystal that matches it was made under high pressure, and may be only metastable at normal pressure.", "A real form can lie above another if it is made at high pressure or temperature. DFT can also misrank two forms, as r²SCAN puts rutile above anatase, and hcp Co above bcc."], "caution": "The crystal's structure or ground state is in some doubt; see the notes after the results.", "structure": {"cell": {"a": 5.948, "c": 7.09}, "sites": [["Ge", "4a", 0.0846, 0.0846, 0], ["Ge", "8b", 0.1272, 0.6692, 0.9944]], "relaxed_in": "r²SCAN", "starting_structure": "a measured one from the Crystallography Open Database"}, "values": {"filled_shells": {"Ge 4s": {"electrons_per_atom": 1.4, "centre_eV": -8.33, "lower_mark_eV": -11.6, "upper_mark_eV": -3.8}, "Ge 4p": {"electrons_per_atom": 2.6, "centre_eV": -3.21, "lower_mark_eV": -9.1, "upper_mark_eV": -0.7}}, "shares_within_0.3_eV_of_the_valence_band_top_percent": {"Ge 4p": 96, "Ge 4s": 3, "the rest": 1}, "shares_within_0.3_eV_of_the_conduction_band_bottom_percent": {"Ge 4s": 50, "Ge 4p": 47, "the rest": 3}, "shares_of_the_highest_filled_state_percent": {"Ge 4p": 97, "Ge 4s": 2, "the rest": 1}, "shares_of_the_lowest_empty_state_percent": {"Ge 4s": 59, "Ge 4p": 38, "the rest": 3}}, "ground_state": {"method": "r²SCAN", "program": "our DFT code", "energy_above_hull_meV_per_atom": 177, "magnetic_order": "none"}, "notes_on_the_results": {"notes": ["The remaining notes are on the crystal's structure and ground state.", "Another structure of this formula, a measured one (COD 9011999) in space group Fd-3m, lies 176 meV per atom below the crystal.", "At its size, the gap in r²SCAN is typically 20 to 40% too narrow, by our tests, and can be under half the real one."]}, "run_times": {"this_property": ["Our DFT code, r²SCAN single point with density of states (12 atoms, 100 k-points, 800-point k-mesh for the density of states): 27 s on 16 vCPUs (AMD EPYC)."]}}